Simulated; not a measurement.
{"formula": "Ag2CdI4", "space_group": "I-42m", "property": "Raman spectrum", "method": {"name": "harmonic modes at Γ, from force constants by displacements in r²SCAN+rVV10, and Born charges and Raman tensors by perturbation theory in r²SCAN, with Placzek's formula for a powder's areas at 532 nm and 300 K, off resonance", "program": "The DFT code, with our own scripts for the modes, their symmetries and their areas", "known_error": "In our tests on 40 insulators, half of 110 measured Raman lines were met within 1.4%, and nine in ten within 7%; the line of largest area was the one that is measured strongest in 8 of 10 crystals (whose spectra we took from memory), and no efficiency was set against a measured one."}, "notes": ["Strongest means of largest area. Widths aren't calculated, and a narrow line may stand taller.", "Only a few kinds of bond are examined in naming a mode's motion, so it may also stretch others.", "Stability away from Γ wasn't calculated.", "The values leave out spin–orbit coupling.", "The remaining notes are on the crystal's structure and ground state.", "r²SCAN+rVV10 puts Cu's and Ag's filled d levels too high, so such a compound's gap is typically 1 to 2 eV too narrow, and can close.", "With spin–orbit coupling a gap in r²SCAN+rVV10 is usually too narrow, so it needn't be nearer the real one than the gap without."], "caution": "Some of these results are doubtful; see the notes after them.", "structure": {"cell": {"a": 6.386, "c": 12.574}, "sites": [["Ag", "4d", 0, 0.5, 0.25], ["Cd", "2a", 0, 0, 0], ["I", "8i", 0.2339, 0.2339, 0.384]], "relaxed_in": "r²SCAN+rVV10", "starting_structure": "a calculated one from the Materials Project"}, "values": {"lines_allowed_by_symmetry": 12, "strongest_line_cm-1": 120, "strongest_line_percent_of_area": 29, "strongest_line_efficiency_1e-9_per_cm_per_sr": 410, "total_efficiency_1e-9_per_cm_per_sr": 1400, "lines": [{"frequency_cm-1": 31, "symmetry": "E", "area_percent_of_strongest": null, "kinetic_energy_and_motion": "I 53%, Ag 37%"}, {"frequency_cm-1": 34, "symmetry": "E", "area_percent_of_strongest": null, "kinetic_energy_and_motion": "Ag 43%, I 40%, Cd 16%"}, {"frequency_cm-1": 35, "symmetry": "B1", "area_percent_of_strongest": null, "kinetic_energy_and_motion": "Ag 66%, I 34%"}, {"frequency_cm-1": 49, "symmetry": "B2", "area_percent_of_strongest": null, "kinetic_energy_and_motion": "I 59%, Cd 39%"}, {"frequency_cm-1": 81, "symmetry": "A1", "area_percent_of_strongest": 91, "kinetic_energy_and_motion": "I 100%"}, {"frequency_cm-1": 102, "symmetry": "B2", "area_percent_of_strongest": 50, "kinetic_energy_and_motion": "Ag 72%, I 28%; stretches Ag–I"}, {"frequency_cm-1": 106, "symmetry": "E", "area_percent_of_strongest": 56, "kinetic_energy_and_motion": "Ag 50%, I 43%; stretches Ag–I"}, {"frequency_cm-1": 110, "symmetry": "E", "area_percent_of_strongest": 32, "kinetic_energy_and_motion": "I 56%, Ag 43%; stretches Ag–I"}, {"frequency_cm-1": 120, "symmetry": "A1", "area_percent_of_strongest": 100, "kinetic_energy_and_motion": "I 100%"}, {"frequency_cm-1": 129, "symmetry": "B1", "area_percent_of_strongest": 11, "kinetic_energy_and_motion": "I 66%, Ag 34%; stretches Ag–I"}, {"frequency_cm-1": 129, "symmetry": "B2", "area_percent_of_strongest": 2, "kinetic_energy_and_motion": "I 52%, Cd 47%; stretches Cd–I"}, {"frequency_cm-1": 145, "symmetry": "E", "area_percent_of_strongest": 3, "kinetic_energy_and_motion": "Cd 53%, I 47%; stretches Cd–I"}], "optical_modes_by_where_symmetry_allows_them": {"Raman": "2A1 + 2B1", "Raman and infrared": "3B2 + 5E", "neither Raman nor infrared": "A2"}, "mean_electronic_permittivity": 4.5}, "ground_state": {"method": "r²SCAN+rVV10", "program": "dft", "energy_above_hull_meV_per_atom": 21, "magnetic_order": "none"}, "notes_on_the_results": {"notes": ["Its lines under 50 cm⁻¹ aren't counted among the strongest, in the shares or in the efficiencies. They lie close to the laser's own line, and their areas go nearly as the inverse square of an unsure frequency. As calculated, and in percent of the strongest line above 50 cm⁻¹, those areas are 197 at 31, 48 at 34, 14 at 35 and 77 at 49 cm⁻¹.", "The line at 81 cm⁻¹ is 91% as strong as the strongest, so a small error could make them change places.", "In the vibration at 120 cm⁻¹, with the largest move of an atom taken as 0.1 Å, the first-order changes of length include +0.09 Å for Cd–I (2.81 Å long) and −0.04 Å for Ag–I (2.82 Å long).", "With a least direct gap of only 2.15 eV in r²SCAN+rVV10, the Raman strengths are rough, and in our test a gap of 1.2 eV gave ZnO the wrong strongest line. They grow fast as a gap narrows, so any error in the gap shows in them, and a laser of 2.33 eV that is near the real gap, or above it, gives other strengths, by resonance.", "Polar modes are given at their transverse frequencies, with only the Raman area that is scattered within about 15 cm⁻¹ of those. Their longitudinal and oblique waves scatter at other frequencies, up to 153 cm⁻¹, and are left out of the lines, the total and the shares."]}, "run_times": {"this_property": ["r²SCAN+rVV10 finite-difference Γ-point phonons with their ground state (7 atoms, 75 k-points): 33 s on 16 vCPUs (AMD EPYC).", "r²SCAN DFPT permittivity and Born charges with their ground state (7 atoms, 75 k-points, further k-points of its own for the field's response): 17 s on 16 vCPUs (AMD EPYC).", "r²SCAN DFPT Raman tensors and χ⁽²⁾ with their ground state (7 atoms, 4×4×4 k-mesh, 7×7×7 k-mesh for the density and further k-points of its own for the field's response): 1.8 min on 16 vCPUs (AMD EPYC).", "Together these used 42 vCPU-minutes."]}}